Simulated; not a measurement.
{"material": "amorphous SiO₂/largely crystalline HfO₂ with an oxide layer of 75% Ta and 25% Pr", "family": "dipole layers between amorphous silica and largely crystalline hafnia", "design": {"dopant": "Pr", "codopant": "Ta", "share": 75}, "added_cations_1e14_per_cm2": {"Pr": 1.81, "Ta": 5.44}, "method": "Learned potentials made this structure. NEP89 quenched the two films, and PET-MAD relaxed them, and then, with every mass set to 25 u, melted the middle of the stack at 5000 K, held it at 3200 K for 4.5 ps, cooled it to 1400 K in 9 ps and then to 100 K, and relaxed it. r²SCAN in our DFT code at 500 eV (PAW, Γ point, dipole correction) then relaxed it for up to 12 steps, towards 0.12 eV/Å. Atoms tagged 0 stayed where the potentials put them, and those tagged 2 moved as one body. The undoped stacks' and crystalline oxides' values were calculated beforehand in our DFT code, with the same PAW files. A threshold shift is the vacuum step of a blank, which is the same stack with a layer of HfO₂, less this stack's. The learned potential is poor for open 4f shells, so it melted La in place of Pr, and only the DFT relaxation tells the two apart. There Pr is trivalent, with its 4f electrons held in the core, so their levels are left out of the gap.", "check_against_measurements": "This method missed its check: for six elements, differences between mean shifts were 0.32 V off, where 0.25 was allowed and predicting no change gives 0.44. That supports a large change's direction, and not its size. The other quantities are unchecked. No measured shift was compared for Pr.", "limits": "There is no silicon channel, gate metal or fixed charge, and the layer was put at the interface by hand. The potentials have no explicit long-range electrostatics. PET-MAD's energies favour large dipoles more than r²SCAN's do, so it probably exaggerates differences between layers. The slab's free faces can set its gap. The melt's height is fixed by an assumed volume for each oxide, which the added thickness mostly repeats.", "note": "This is one small glass. Its step scatters from glass to glass by 0.6 to 1.2 V, depending on the layer, so only the mean of many is a prediction. A state's shares are as our DFT code divides it among the atoms, and another division would give other shares.", "caution": "Some of these results are doubtful; see the notes after them.", "zero_of_the_shifts": "The blank only adds HfO₂ to HfO₂, which should shift nothing, yet its vacuum step lies 0.26 ± 0.05 V from that of the stack with no layer, for an unknown cause. So the zero of these shifts is unsure by about that much, and those from the blank were mostly more negative than the measured ones. This layer's mean shift is negative from the blank and positive from the stack with no layer, so the calculation doesn't show which way it moves a threshold.", "threshold_shift_of_all_cells_V": {"mean": -0.26, "standard_error": 0.074, "cells": 127, "mean_from_the_stack_with_no_layer": 0.009}, "r2SCAN": {"vacuum_step_hafnia_less_silica_eV": 0.028, "slab_gap_eV": 3.466, "highest_filled_state_shares": {"O": 0.94, "Si": 0.0, "Hf": 0.05, "Ta": 0.01, "Pr": 0.0}, "lowest_empty_state_shares": {"O": 0.37, "Si": 0.02, "Hf": 0.01, "Ta": 0.54, "Pr": 0.07}, "threshold_shift_V": -1.577, "largest_force_left_eV_per_angstrom": 0.195, "dopants": {"Pr": {"effective_coordination_number": 5.16, "oxygen_bond_angstrom": 2.401, "share_of_its_oxygens_on_Si": 0.46, "share_of_its_oxygens_on_Hf": 0.23}, "Ta": {"effective_coordination_number": 4.54, "oxygen_bond_angstrom": 1.914, "share_of_its_oxygens_on_Si": 0.42, "share_of_its_oxygens_on_Hf": 0.29}}, "Si_O_Si_bridges": 40, "oxygens_on_one_Si": 16, "O_O_bonds": 0}, "structure_from_the_learned_potentials": {"cell_angstrom": [10.5, 10.5, 30.0], "elements": "O O Si O O O O O O O Si O O O Si Si O O Si Si O O Si Si O O Si O Si Si O Si Si Si Si Si O Si Si O Si O Si O O O O O Si O O O O O O Si O O O O O O O Si O O Si O O O O O Hf O O Hf O O O O O Hf Hf Hf O Hf O O O O Hf O O O Hf O O Hf Hf O O O O O O O Hf O O O Hf Hf Hf O O O O O O O O Hf O O O Hf Hf Hf O Hf O Hf O O Hf O O O O Hf Hf Hf O O O O O Ta Pr O O O Ta O Ta Ta O O O O O O Ta O Pr O O Ta O O", "tags": "01011101001011010000100101111100011100000000010100001111011111011111100021121221221111222221221111221121121221112112212122112112122221121122122111111111111111111111111111", "positions_angstrom": [[8.918, 8.432, 8.532], [2.588, 0.115, 12.46], [9.775, 1.052, 7.299], [6.709, 8.918, 9.611], [6.974, 10.16, 18.673], [6.484, 0.24, 11.35], [4.837, 8.443, 8.13], [6.236, 3.362, 11.555], [6.283, 1.078, 8.746], [0.777, 1.049, 6.711], [5.177, 8.258, 13.7], [5.702, 6.305, 5.702], [0.934, 10.16, 10.37], [4.676, 6.719, 10.128], [7.134, 6.383, 6.574], [7.181, 8.754, 17.701], [3.78, 4.45, 5.447], [2.109, 9.531, 5.586], [1.842, 8.138, 6.428], [5.511, 2.351, 8.101], [4.664, 9.506, 14.613], [2.535, 3.349, 7.401], [4.111, 5.93, 6.098], [9.009, 5.187, 10.302], [6.579, 3.515, 7.878], [5.371, 1.54, 13.678], [0.501, 1.18, 10.095], [2.427, 6.157, 11.615], [7.474, 9.762, 12.313], [8.164, 8.235, 9.93], [4.159, 5.885, 7.722], [8.142, 3.76, 7.6], [2.794, 3.078, 8.97], [9.207, 0.258, 14.822], [1.49, 4.948, 11.115], [7.395, 3.77, 12.553], [8.94, 2.442, 6.999], [2.239, 0.499, 6.285], [9.228, 8.556, 6.942], [8.087, 7.658, 6.172], [5.133, 6.892, 8.565], [8.111, 5.044, 6.575], [3.501, 2.99, 6.136], [4.367, 2.756, 9.169], [4.866, 2.257, 6.626], [10.419, 1.908, 11.389], [2.849, 6.98, 5.779], [8.599, 4.603, 11.771], [3.508, 9.333, 8.46], [3.264, 0.193, 7.566], [6.653, 6.576, 8.116], [2.259, 8.384, 7.997], [8.278, 6.64, 10.233], [0.126, 5.399, 10.354], [1.124, 3.982, 12.36], [1.862, 9.511, 11.489], [0.204, 7.961, 6.484], [2.499, 4.261, 10.019], [8.565, 9.072, 11.286], [4.133, 7.932, 12.499], [4.481, 5.42, 16.439], [10.223, 9.475, 15.091], [8.663, 4.085, 9.111], [5.957, 10.344, 9.821], [4.325, 10.185, 9.748], [8.382, 2.604, 13.14], [3.548, 7.229, 11.196], [1.879, 1.881, 9.544], [8.198, 10.457, 13.58], [9.102, 10.183, 6.69], [2.8, 1.732, 5.354], [9.939, 0.973, 8.919], [10.374, 7.943, 24.22], [5.208, 10.06, 20.815], [10.025, 0.214, 19.104], [6.873, 2.696, 24.222], [8.658, 8.66, 17.093], [1.626, 3.989, 24.594], [3.373, 1.22, 22.832], [1.512, 7.952, 20.784], [10.372, 9.195, 22.636], [3.374, 2.694, 24.22], [5.212, 1.052, 18.975], [10.285, 9.148, 20.501], [1.326, 9.775, 17.516], [8.654, 6.323, 19.445], [8.624, 1.55, 24.646], [3.373, 6.471, 22.834], [6.875, 6.47, 22.834], [8.622, 9.239, 24.594], [8.624, 5.358, 23.121], [8.558, 10.354, 21.061], [10.374, 6.473, 22.83], [1.622, 1.548, 24.644], [1.391, 0.907, 18.807], [8.855, 2.698, 20.055], [10.45, 5.06, 18.904], [0.017, 3.725, 20.485], [3.374, 7.944, 24.221], [5.123, 1.548, 24.646], [1.525, 10.437, 20.848], [3.564, 7.672, 19.333], [10.373, 1.222, 22.833], [3.161, 4.954, 18.872], [5.26, 6.8, 14.419], [5.124, 6.798, 24.646], [1.758, 6.536, 19.347], [6.873, 9.194, 22.637], [10.373, 3.945, 22.64], [7.118, 7.734, 19.024], [7.11, 9.128, 20.573], [8.741, 1.725, 18.111], [6.875, 7.943, 24.221], [8.697, 7.811, 20.904], [7.182, 5.068, 19.006], [5.119, 3.989, 24.594], [8.62, 3.99, 24.596], [1.675, 5.122, 20.994], [6.874, 1.221, 22.834], [5.07, 2.408, 20.536], [8.626, 6.798, 24.646], [5.123, 0.108, 23.121], [8.674, 3.538, 17.114], [1.668, 2.571, 20.272], [3.373, 3.944, 22.636], [3.504, 3.74, 20.514], [6.888, 3.71, 20.332], [1.622, 0.108, 23.119], [5.123, 4.919, 21.011], [5.123, 5.358, 23.122], [5.123, 9.238, 24.594], [8.622, 0.109, 23.121], [6.873, 3.943, 22.638], [3.369, 10.473, 18.996], [3.205, 9.179, 20.542], [1.622, 9.239, 24.592], [2.628, 0.795, 15.034], [8.73, 5.086, 21.036], [3.374, 9.193, 22.637], [10.374, 2.694, 24.222], [0.165, 8.186, 16.896], [1.623, 5.359, 23.122], [1.622, 6.798, 24.646], [6.8, 2.289, 18.702], [10.288, 3.754, 14.8], [0.262, 2.388, 17.912], [2.696, 8.461, 10.529], [1.492, 9.894, 14.202], [3.696, 8.48, 17.05], [4.024, 4.349, 13.327], [1.807, 7.032, 17.413], [10.316, 7.696, 18.933], [10.239, 2.83, 13.166], [1.778, 4.102, 16.53], [10.279, 4.329, 16.708], [4.492, 0.991, 15.208], [8.653, 0.914, 16.15], [1.001, 8.801, 12.668], [9.954, 6.13, 16.477], [6.825, 4.49, 13.917], [5.944, 8.442, 16.79], [6.571, 8.592, 12.954], [5.117, 4.901, 14.643], [5.033, 0.587, 16.93], [4.304, 2.361, 11.937], [3.683, 2.487, 18.358], [4.472, 3.027, 15.695], [3.456, 3.995, 17.194], [0.012, 1.104, 14.052], [2.072, 8.517, 15.195]]}, "structure_after_r2SCAN": {"cell_angstrom": [10.5, 10.5, 30.0], "elements": "O O Si O O O O O O O Si O O O Si Si O O Si Si O O Si Si O O Si O Si Si O Si Si Si Si Si O Si Si O Si O Si O O O O O Si O O O O O O Si O O O O O O O Si O O Si O O O O O Hf O O Hf O O O O O Hf Hf Hf O Hf O O O O Hf O O O Hf O O Hf Hf O O O O O O O Hf O O O Hf Hf Hf O O O O O O O O Hf O O O Hf Hf Hf O Hf O Hf O O Hf O O O O Hf Hf Hf O O O O O Ta Pr O O O Ta O Ta Ta O O O O O O Ta O Pr O O Ta O O", "tags": "01011101001011010000100101111100011100000000010100001111011111011111100021121221221111222221221111221121121221112112212122112112122221121122122111111111111111111111111111", "positions_angstrom": [[8.918, 8.432, 8.532], [2.725, -0.039, 12.328], [9.775, 1.052, 7.299], [6.712, 8.873, 9.569], [7.255, 9.588, 18.481], [6.513, 0.121, 11.335], [4.837, 8.443, 8.13], [6.361, 3.012, 11.44], [6.283, 1.078, 8.746], [0.777, 1.049, 6.711], [5.295, 7.942, 13.592], [5.702, 6.305, 5.702], [1.123, 10.04, 10.134], [4.745, 6.591, 10.112], [7.134, 6.383, 6.574], [7.41, 8.218, 17.458], [3.78, 4.45, 5.447], [2.109, 9.531, 5.586], [1.842, 8.138, 6.428], [5.511, 2.351, 8.101], [4.78, 9.122, 14.58], [2.535, 3.349, 7.401], [4.111, 5.93, 6.098], [8.98, 5.174, 10.31], [6.579, 3.515, 7.878], [5.515, 1.118, 13.59], [0.594, 1.054, 10.026], [2.437, 6.081, 11.613], [7.521, 9.628, 12.286], [8.162, 8.192, 9.905], [4.159, 5.885, 7.722], [8.142, 3.76, 7.6], [2.794, 3.078, 8.97], [9.404, -0.108, 14.741], [1.46, 4.899, 11.103], [7.464, 3.539, 12.434], [8.94, 2.442, 6.999], [2.239, 0.499, 6.285], [9.228, 8.556, 6.942], [8.087, 7.658, 6.172], [5.133, 6.892, 8.565], [8.111, 5.044, 6.575], [3.501, 2.99, 6.136], [4.367, 2.756, 9.169], [4.866, 2.257, 6.626], [10.589, 1.616, 11.41], [2.849, 6.98, 5.779], [8.48, 4.598, 11.724], [3.508, 9.333, 8.46], [3.264, 0.193, 7.566], [6.653, 6.576, 8.116], [2.259, 8.384, 7.997], [8.249, 6.613, 10.197], [0.089, 5.413, 10.4], [1.094, 3.859, 12.281], [1.969, 9.406, 11.334], [0.204, 7.961, 6.484], [2.411, 4.292, 9.922], [8.618, 9.032, 11.222], [4.207, 7.82, 12.406], [4.381, 5.098, 16.207], [10.416, 9.089, 14.925], [8.663, 4.085, 9.111], [5.993, 10.304, 9.789], [4.353, 10.214, 9.744], [8.564, 2.458, 12.99], [3.588, 7.096, 11.14], [1.933, 1.846, 9.527], [8.301, 10.244, 13.55], [9.102, 10.183, 6.69], [2.8, 1.732, 5.354], [9.939, 0.973, 8.919], [10.646, 7.237, 23.983], [5.464, 9.363, 20.577], [10.285, -0.505, 18.898], [7.145, 1.989, 23.986], [8.884, 8.172, 16.844], [1.898, 3.282, 24.358], [3.646, 0.514, 22.596], [1.799, 7.294, 20.585], [10.644, 8.488, 22.4], [3.646, 1.988, 23.984], [5.481, 0.461, 18.828], [10.531, 8.452, 20.307], [1.623, 9.101, 17.345], [8.879, 5.665, 19.125], [8.896, 0.843, 24.41], [3.646, 5.765, 22.598], [7.147, 5.764, 22.598], [8.894, 8.532, 24.358], [8.896, 4.652, 22.885], [8.813, 9.663, 20.826], [10.647, 5.766, 22.594], [1.895, 0.841, 24.408], [1.638, 0.257, 18.704], [9.09, 2.0, 20.016], [10.753, 4.436, 18.759], [0.306, 3.006, 20.252], [3.646, 7.238, 23.985], [5.395, 0.842, 24.409], [1.775, 9.761, 20.62], [3.737, 7.111, 18.966], [10.645, 0.515, 22.597], [3.428, 4.446, 18.707], [5.266, 6.457, 14.242], [5.396, 6.092, 24.41], [1.966, 5.913, 19.142], [7.145, 8.487, 22.401], [10.645, 3.239, 22.403], [7.378, 7.132, 18.717], [7.37, 8.444, 20.343], [8.956, 1.04, 18.111], [7.147, 7.237, 23.985], [8.926, 7.114, 20.638], [7.386, 4.448, 18.788], [5.392, 3.283, 24.358], [8.892, 3.284, 24.36], [1.925, 4.461, 20.757], [7.146, 0.515, 22.598], [5.315, 1.739, 20.411], [8.898, 6.091, 24.41], [5.396, -0.598, 22.885], [8.912, 2.883, 17.079], [2.01, 1.891, 20.143], [3.645, 3.238, 22.4], [3.785, 3.103, 20.293], [7.161, 3.108, 20.17], [1.894, -0.598, 22.882], [5.396, 4.287, 20.78], [5.395, 4.652, 22.886], [5.395, 8.532, 24.358], [8.894, -0.597, 22.885], [7.145, 3.237, 22.402], [3.623, 9.982, 18.823], [3.48, 8.552, 20.27], [1.894, 8.532, 24.356], [2.774, 0.402, 15.012], [8.984, 4.431, 20.768], [3.646, 8.486, 22.401], [10.646, 1.988, 23.986], [0.358, 7.649, 16.765], [1.895, 4.652, 22.886], [1.894, 6.092, 24.41], [7.071, 1.693, 18.614], [10.456, 3.465, 14.774], [0.452, 1.822, 18.064], [2.837, 8.351, 10.4], [1.657, 9.545, 14.1], [3.902, 7.53, 16.64], [4.062, 3.95, 13.103], [1.874, 6.291, 17.114], [10.58, 7.096, 18.738], [10.399, 2.562, 13.157], [1.9, 3.369, 16.509], [10.414, 3.815, 16.743], [4.672, 0.541, 15.114], [8.874, 0.414, 16.121], [1.09, 8.658, 12.455], [9.764, 5.554, 16.702], [6.837, 4.16, 13.82], [6.152, 7.982, 16.557], [6.671, 8.378, 12.863], [5.104, 4.496, 14.462], [5.44, 0.299, 16.741], [4.429, 1.946, 11.827], [4.044, 2.037, 18.199], [4.637, 2.717, 15.498], [3.613, 3.492, 17.052], [0.158, 0.804, 14.02], [2.26, 8.056, 14.892]]}, "notes_on_the_results": {"known_limit": "Where our DFT code holds a lanthanide's 4f shell in the core, it uses pslibrary's PAW files with an added f projector. That projector was set by agreement with VASP, so a repeat in VASP isn't wholly independent. "}, "run_times": ["melt and quench of 2 cells with the learned potential PET-MAD, 64 runs (170 atoms): 3,091 to 5,997 s each on 4 vCPUs (AMD EPYC, Intel Xeon).", "r²SCAN relaxation in our DFT code, 128 runs (170 atoms): 136 to 836 s each on 16 vCPUs (AMD EPYC, Intel Xeon).", "HSE06 single point in our DFT code, 4 runs (170 atoms): 491 to 578 s each on 16 vCPUs (AMD EPYC)."]}